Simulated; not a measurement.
{"material": "amorphous W₅₂Nb₄₈", "family": "amorphous metals", "design": {"base": "W", "second": "Nb", "second_percent": 48, "third": null, "third_percent": 0, "fourth": null, "fourth_percent": 0}, "nominal_atomic_percent": {"Nb": 48.0, "W": 52.0}, "method": "One cell of this glass, which learned potentials quenched from the melt and DFT then relaxed. One cell's values scatter about the glass's. So fast a quench leaves more disorder than a real glass has, and the composition may really crystallise or unmix. VASP then calculated the cells in r²SCAN at one k-point, without spin. A cell counts as relaxed if no force is over 0.15 eV/Å. For the moduli, our DFT code relaxed the atoms of this cell further, to a tolerance of 0.01 eV/Å, in r²SCAN at one k-point, at VASP's volume and with spin treated as in VASP. No atom moved by more than 0.04 Å. Our DFT code then relaxed the atoms again under each of six strains, at ±1%. A cell gives no moduli if an atom then moves by over 0.15 Å. One k-point is coarse for a metal, so a finer mesh could move the moduli either way. The moduli are Voigt's averages, an upper bound. Neighbours are counted within the mean of their solid-angle shells, and their means are over the atoms. The mean bond length averages each kind of bond's median. The formation energy is from the elements' crystals and molecules, whose runs had their own cutoff and k-meshes, with no correction.", "check_against_measurements": {"summary": "Against measurements on amorphous metals, this method's mean error, and its root-mean-square error in a change, were: density 3% high and 9% (31 cases); Young's modulus 9% low and 17% (58 cases, and 2 with no value). Over amorphous materials of all sorts, they were 1% high and 2% for 50 bond lengths, and 1% high and 13% for 53 coordination numbers. No formation energy or thermal conductivity was compared. Magnetisations were compared almost only for alloys rich in Fe, Co and Ni. The spins start parallel, so a dilute alloy can keep a moment here and really be no ferromagnet, as Co₄₅Y₅₅ did, with 0.12 T. Moduli for which DFT relaxed the atoms under strain, as here, weren't compared with measurements. In those that were, a learned potential proposed how the atoms shift, which relaxes them less fully, and so gives stiffer values. So this record's method is probably further below measured moduli, on average, than that comparison shows.", "properties": {"density": {"bar": "missed, with an error in a change of 9%, against a bar of 5.5% and 80% for predicting no change", "least_change_taken_as_resolved": "10%"}, "Young's modulus": {"bar": "unchecked", "least_change_taken_as_resolved": "22%"}}}, "atoms_in_the_cell": {"Nb": 48, "W": 52}, "density_g_per_cm3": 13.316, "youngs_modulus_gpa": 131.875, "mean_coordination": 12.84, "mean_bond_length_angstrom": 2.955, "formation_energy_ev_per_atom": 0.295, "bulk_modulus_gpa": 215.958, "shear_modulus_gpa": 47.158, "failures": [], "structure_from_the_learned_potential": {"cubic_cell_side_angstrom": 12.034, "positions_angstrom": {"Nb": [[8.629, 5.835, 9.351], [10.224, 6.741, 0.439], [10.887, 5.115, 4.99], [8.154, 8.384, 11.275], [9.662, 9.482, 2.111], [5.858, 4.362, 5.063], [2.159, 4.418, 11.633], [6.632, 1.502, 5.272], [8.283, 2.051, 1.69], [3.331, 4.284, 6.86], [7.718, 11.777, 3.305], [11.56, 0.85, 8.029], [5.276, 9.196, 10.743], [9.608, 4.83, 2.327], [2.687, 11.355, 4.971], [0.089, 10.137, 8.665], [6.356, 3.086, 11.954], [4.24, 8.864, 4.171], [0.924, 11.88, 10.549], [10.967, 9.449, 11.326], [5.918, 0.089, 0.607], [0.008, 9.927, 3.98], [2.243, 9.944, 2.697], [2.874, 7.051, 1.706], [11.395, 8.38, 6.481], [4.417, 4.24, 9.804], [8.787, 7.826, 6.658], [9.784, 2.936, 8.652], [9.206, 10.334, 8.237], [1.903, 8.986, 6.433], [1.817, 1.67, 6.342], [9.409, 3.673, 11.466], [2.426, 11.675, 7.941], [10.274, 0.32, 3.36], [10.335, 7.48, 3.71], [3.739, 2.129, 4.493], [1.02, 0.962, 3.501], [12.019, 11.174, 1.213], [2.727, 2.204, 9.29], [1.954, 9.444, 11.726], [8.35, 3.723, 6.696], [8.1, 5.906, 4.745], [0.02, 2.572, 10.174], [3.897, 7.107, 8.245], [0.321, 3.657, 7.404], [3.366, 7.037, 10.955], [4.694, 0.478, 6.745], [7.031, 10.569, 6.122]], "W": [[0.198, 8.341, 1.753], [5.473, 2.858, 7.457], [10.775, 1.413, 0.48], [11.854, 11.473, 5.998], [8.111, 1.397, 10.908], [3.318, 0.342, 1.947], [6.945, 8.408, 8.577], [5.56, 10.879, 8.709], [5.162, 11.39, 3.667], [11.418, 2.919, 2.799], [1.747, 5.173, 9.12], [3.624, 5.02, 3.495], [6.829, 9.65, 1.484], [8.059, 7.19, 2.091], [4.277, 9.647, 1.179], [11.157, 2.295, 5.404], [8.931, 11.435, 0.626], [7.446, 10.948, 10.516], [1.329, 3.981, 4.651], [0.502, 5.63, 2.399], [10.868, 5.806, 7.655], [7.549, 0.938, 8.115], [11.815, 4.101, 0.483], [4.497, 9.628, 6.689], [1.462, 1.614, 0.369], [9.582, 10.137, 5.082], [1.309, 6.199, 6.665], [5.455, 2.314, 2.549], [1.263, 7.25, 4.212], [8.637, 2.95, 4.122], [11.359, 5.176, 10.086], [5.729, 7.228, 0.662], [7.222, 3.621, 9.438], [9.144, 0.65, 6.063], [10.207, 0.027, 10.259], [7.619, 5.456, 0.03], [10.284, 7.841, 9.412], [5.999, 6.368, 10.143], [6.179, 5.521, 7.605], [0.695, 6.855, 11.616], [5.609, 6.887, 3.27], [2.954, 9.59, 9.214], [7.503, 8.867, 4.068], [6.169, 7.556, 6.01], [3.6, 11.738, 10.983], [5.43, 1.309, 9.793], [2.399, 3.241, 2.139], [0.965, 7.694, 9.058], [6.724, 4.711, 2.463], [4.585, 4.86, 0.867], [3.719, 6.629, 5.583], [3.931, 2.229, 0.001]]}}, "structure_relaxed_by_dft": {"cubic_cell_side_angstrom": 12.047, "positions_angstrom": {"Nb": [[8.654, 5.877, 9.361], [10.253, 6.831, 0.467], [10.831, 5.039, 4.983], [8.102, 8.314, 11.286], [9.685, 9.508, 2.087], [5.853, 4.298, 5.104], [2.147, 4.392, 11.618], [6.628, 1.46, 5.255], [8.318, 2.058, 1.675], [3.339, 4.302, 6.861], [7.756, 11.799, 3.307], [11.693, 0.884, 8.062], [5.312, 9.218, 10.742], [9.611, 4.844, 2.336], [2.778, 11.311, 5.025], [0.17, 10.132, 8.68], [6.382, 3.123, 11.963], [4.389, 8.972, 4.234], [0.901, 11.894, 10.565], [10.906, 9.516, 11.316], [5.955, 0.127, 0.452], [12.045, 9.962, 4.001], [2.24, 9.912, 2.765], [2.889, 7.029, 1.776], [11.434, 8.388, 6.458], [4.411, 4.282, 9.85], [8.819, 7.837, 6.606], [9.778, 2.872, 8.672], [9.351, 10.414, 8.089], [1.908, 8.977, 6.488], [1.882, 1.681, 6.344], [9.433, 3.756, 11.462], [2.448, 11.655, 7.965], [10.281, 0.306, 3.354], [10.342, 7.461, 3.7], [3.746, 2.123, 4.466], [1.047, 0.968, 3.545], [11.986, 11.2, 1.237], [2.641, 2.207, 9.293], [1.957, 9.49, 11.787], [8.373, 3.708, 6.685], [8.09, 5.916, 4.707], [12.017, 2.621, 10.208], [3.841, 7.046, 8.257], [0.289, 3.653, 7.394], [3.34, 7.003, 10.974], [4.677, 0.42, 6.719], [7.038, 10.549, 6.122]], "W": [[0.196, 8.366, 1.743], [5.454, 2.824, 7.464], [10.78, 1.45, 0.466], [11.906, 11.518, 6.0], [8.135, 1.407, 10.909], [3.237, 0.296, 1.842], [6.995, 8.391, 8.582], [5.685, 10.935, 8.768], [5.171, 11.459, 3.432], [11.392, 2.891, 2.83], [1.722, 5.162, 9.112], [3.58, 4.962, 3.508], [6.875, 9.731, 1.327], [7.99, 7.252, 2.137], [4.314, 9.759, 1.245], [11.142, 2.236, 5.449], [8.923, 11.476, 0.665], [7.663, 10.918, 10.434], [1.283, 3.904, 4.649], [0.489, 5.664, 2.462], [10.89, 5.867, 7.652], [7.487, 0.96, 8.093], [11.804, 4.14, 0.531], [4.466, 9.511, 6.948], [1.441, 1.605, 0.327], [9.595, 10.137, 5.039], [1.297, 6.177, 6.649], [5.496, 2.214, 2.52], [1.294, 7.307, 4.24], [8.586, 2.939, 4.14], [11.339, 5.23, 10.117], [5.672, 7.312, 0.748], [7.227, 3.636, 9.432], [9.126, 0.638, 6.081], [10.24, 0.031, 10.235], [7.638, 5.518, 0.098], [10.27, 7.937, 9.323], [6.01, 6.394, 10.215], [6.154, 5.501, 7.651], [0.73, 6.89, 11.671], [5.584, 6.808, 3.342], [3.006, 9.572, 9.324], [7.441, 8.893, 4.066], [6.211, 7.551, 6.061], [3.562, 11.723, 10.948], [5.406, 1.372, 9.795], [2.395, 3.181, 2.12], [0.964, 7.669, 9.076], [6.719, 4.662, 2.505], [4.554, 4.892, 0.887], [3.748, 6.662, 5.548], [3.929, 2.236, 12.041]]}}, "run_times": ["tight r²SCAN relaxation in our DFT code, 6 runs (100 atoms): 20 to 118 s each on 16 vCPUs (AMD EPYC, Intel Xeon).", "r²SCAN relaxations in our DFT code at a strain of each sign, 23 runs (100 atoms): 49 to 187 s each on 16 vCPUs (AMD EPYC, Intel Xeon)."]}